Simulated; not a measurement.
{"material": "amorphous SiO₂/largely crystalline HfO₂ with an oxide layer of 50% Dy and 50% Pa", "family": "dipole layers between amorphous silica and largely crystalline hafnia", "design": {"dopant": "Dy", "codopant": "Pa", "share": 50}, "added_cations_1e14_per_cm2": {"Dy": 3.63, "Pa": 3.63}, "method": "Learned potentials made this structure. NEP89 quenched the two films, and PET-MAD relaxed them, and then, with every mass set to 25 u, melted the middle of the stack at 5000 K, held it at 3200 K for 4.5 ps, cooled it to 1400 K in 9 ps and then to 100 K, and relaxed it. r²SCAN in our DFT code at 500 eV (PAW, Γ point, dipole correction) then relaxed it for up to 12 steps, towards 0.12 eV/Å. Atoms tagged 0 stayed where the potentials put them, and those tagged 2 moved as one body. The undoped stacks' and crystalline oxides' values were calculated beforehand in our DFT code, with the same PAW files. A threshold shift is the vacuum step of a blank, which is the same stack with a layer of HfO₂, less this stack's. The learned potential is poor for open 4f shells, so it melted Y in place of Dy, and only the DFT relaxation tells the two apart. There Dy is trivalent, with its 4f electrons held in the core, so their levels are left out of the gap.", "check_against_measurements": "This method missed its check: for six elements, differences between mean shifts were 0.32 V off, where 0.25 was allowed and predicting no change gives 0.44. That supports a large change's direction, and not its size. The other quantities are unchecked. Measured with Dy alone, in other stacks: about −0.25 V from a 1 nm cap, of which an unknown share reached the interface (Van Elshocht et al., Journal of Vacuum Science and Technology B 27, 209, 2009). No measured shift was compared for Pa.", "limits": "There is no silicon channel, gate metal or fixed charge, and the layer was put at the interface by hand. The potentials have no explicit long-range electrostatics. PET-MAD's energies favour large dipoles more than r²SCAN's do, so it probably exaggerates differences between layers. The slab's free faces can set its gap. The melt's height is fixed by an assumed volume for each oxide, which the added thickness mostly repeats.", "note": "This is one small glass. Its step scatters from glass to glass by 0.6 to 1.2 V, depending on the layer, so only the mean of many is a prediction. A state's shares are as our DFT code divides it among the atoms, and another division would give other shares.", "caution": "Some of these results are doubtful; see the notes after them.", "zero_of_the_shifts": "The blank only adds HfO₂ to HfO₂, which should shift nothing, yet its vacuum step lies 0.26 ± 0.05 V from that of the stack with no layer, for an unknown cause. So the zero of these shifts is unsure by about that much, and those from the blank were mostly more negative than the measured ones. This layer's mean shift is negative from the blank and positive from the stack with no layer, so the calculation doesn't show which way it moves a threshold.", "threshold_shift_of_all_cells_V": {"mean": -0.192, "standard_error": 0.068, "cells": 128, "mean_from_the_stack_with_no_layer": 0.073}, "r2SCAN": {"vacuum_step_hafnia_less_silica_eV": -1.6, "slab_gap_eV": 2.585, "highest_filled_state_shares": {"Si": 0.0, "O": 0.95, "Hf": 0.05, "Dy": 0.0, "Pa": 0.0}, "lowest_empty_state_shares": {"Si": 0.0, "O": 0.11, "Hf": 0.0, "Dy": 0.0, "Pa": 0.89}, "threshold_shift_V": 0.227, "largest_force_left_eV_per_angstrom": 0.086, "dopants": {"Dy": {"effective_coordination_number": 5.38, "oxygen_bond_angstrom": 2.272, "share_of_its_oxygens_on_Si": 0.57, "share_of_its_oxygens_on_Hf": 0.38}, "Pa": {"effective_coordination_number": 4.96, "oxygen_bond_angstrom": 2.164, "share_of_its_oxygens_on_Si": 0.19, "share_of_its_oxygens_on_Hf": 0.62}}, "Si_O_Si_bridges": 40, "oxygens_on_one_Si": 16, "O_O_bonds": 0}, "structure_from_the_learned_potentials": {"cell_angstrom": [10.5, 10.5, 30.0], "elements": "Si Si Si O Si O Si O O O O Si Si Si Si O O Si O Si Si O O Si O Si O O Si O O Si O Si O Si Si O Si Si Si O O O O O O O O Si O O O O Si O O O O O O O O O O O O O O O O O O Hf Hf O O O O O O O O O Hf O O O O O O O O Hf O O O Hf O Hf O O Hf O Hf Hf Hf O O O Hf O O Hf Hf O O Hf O O Hf Hf O O O Hf Hf O O Hf Hf O Hf O O O O Hf Hf O O Hf O O Dy O Pa O Dy Pa O O O Pa O O O O O O O O O Pa Dy O O Dy", "tags": "101111000111011101011101101001101000010001110000010101001001000001010111211112112111222122212111221211221122222222112222112121111211212112121221111111111111111111111111", "positions_angstrom": [[2.829, 6.286, 16.962], [4.583, 10.281, 6.387], [5.802, 6.238, 11.368], [0.858, 0.254, 11.555], [5.674, 2.165, 13.107], [8.41, 3.952, 10.35], [7.96, 3.932, 8.772], [3.571, 0.845, 5.629], [2.392, 4.998, 7.891], [0.581, 3.998, 10.772], [5.995, 6.96, 9.918], [8.275, 5.58, 15.855], [2.43, 1.911, 6.146], [1.808, 9.833, 10.549], [4.786, 3.275, 10.645], [2.901, 0.44, 9.996], [4.439, 0.126, 7.99], [1.901, 4.208, 11.718], [9.932, 1.533, 7.645], [9.607, 3.694, 11.409], [9.699, 0.596, 11.492], [4.618, 1.537, 20.937], [4.771, 2.489, 9.167], [3.012, 6.999, 11.416], [9.542, 7.761, 10.984], [3.667, 1.329, 8.791], [3.216, 6.493, 9.894], [2.744, 3.464, 5.718], [8.448, 7.494, 6.944], [7.02, 6.483, 12.357], [2.471, 8.57, 11.422], [3.612, 7.319, 6.674], [3.901, 5.076, 16.896], [7.721, 10.218, 6.205], [0.664, 5.128, 6.025], [2.115, 6.365, 8.722], [6.062, 6.389, 8.412], [5.668, 2.207, 11.482], [2.249, 4.91, 6.266], [8.604, 1.15, 8.499], [9.87, 1.815, 6.041], [5.478, 4.704, 10.861], [0.798, 9.145, 9.494], [8.952, 10.094, 12.504], [9.361, 3.34, 5.704], [0.924, 1.578, 5.576], [7.606, 2.42, 8.314], [9.434, 7.773, 8.221], [8.337, 8.736, 5.903], [10.283, 7.822, 9.584], [4.711, 6.505, 7.552], [9.55, 2.153, 11.98], [7.852, 10.403, 7.818], [9.079, 0.686, 9.981], [9.651, 4.77, 6.447], [9.295, 4.494, 8.02], [0.699, 6.481, 9.435], [6.132, 10.405, 5.86], [3.072, 6.178, 5.618], [4.002, 3.332, 18.954], [4.128, 8.732, 6.088], [7.008, 7.414, 7.637], [8.808, 6.131, 6.113], [6.715, 4.896, 8.402], [2.352, 7.602, 7.683], [2.083, 5.806, 12.086], [8.712, 0.802, 5.462], [4.471, 6.902, 12.09], [2.51, 1.845, 7.773], [9.55, 4.451, 12.855], [9.312, 6.329, 14.828], [9.185, 5.62, 17.198], [8.501, 1.738, 24.465], [3.116, 7.178, 20.377], [0.248, 8.97, 19.188], [2.966, 7.407, 15.807], [0.096, 1.162, 14.186], [8.471, 3.489, 22.51], [9.664, 0.18, 18.78], [9.367, 3.343, 18.645], [0.816, 8.724, 24.538], [4.397, 8.759, 20.852], [1.899, 8.892, 20.259], [9.717, 4.929, 20.681], [4.625, 5.226, 22.995], [8.504, 8.73, 24.474], [8.468, 10.477, 22.518], [10.302, 7.177, 18.743], [5.745, 3.479, 22.698], [3.255, 1.73, 24.477], [8.474, 6.988, 22.509], [6.979, 9.269, 19.036], [0.501, 6.982, 22.709], [0.305, 1.866, 19.194], [1.588, 3.326, 13.053], [5.181, 9.014, 16.598], [3.256, 8.721, 24.465], [7.215, 6.979, 24.091], [9.547, 1.742, 20.9], [9.881, 5.234, 22.996], [3.112, 0.142, 15.602], [3.163, 7.221, 18.323], [7.209, 3.484, 24.091], [3.222, 6.96, 22.517], [6.713, 8.035, 17.364], [3.442, 0.099, 20.406], [9.881, 8.729, 23.008], [3.215, 10.483, 22.52], [3.216, 3.47, 22.511], [3.254, 5.217, 24.471], [9.882, 1.732, 23.003], [0.814, 1.732, 24.533], [0.812, 5.232, 24.529], [7.212, 10.481, 24.099], [2.745, 3.732, 20.4], [4.212, 5.325, 20.717], [0.493, 3.482, 22.712], [1.966, 10.477, 24.108], [6.066, 8.727, 24.522], [0.494, 10.479, 22.725], [8.304, 3.503, 20.47], [3.114, 9.136, 16.907], [6.06, 5.23, 24.52], [9.568, 2.268, 16.169], [8.502, 5.238, 24.462], [10.294, 7.505, 16.401], [5.431, 4.902, 18.954], [6.944, 1.497, 13.878], [7.949, 4.047, 15.408], [1.964, 6.974, 24.102], [0.088, 5.209, 18.836], [6.856, 6.366, 15.967], [4.624, 1.731, 23.0], [1.399, 3.573, 18.772], [6.062, 1.737, 24.524], [6.469, 3.913, 17.533], [4.802, 2.282, 16.187], [4.632, 8.725, 22.998], [7.866, 2.517, 17.316], [5.74, 10.48, 22.714], [5.889, 6.741, 18.544], [1.965, 3.478, 24.099], [5.747, 6.976, 22.7], [3.582, 0.056, 18.379], [5.549, 0.262, 15.252], [9.485, 8.99, 20.797], [3.022, 2.122, 17.173], [10.169, 8.761, 14.732], [8.672, 7.691, 12.917], [8.871, 10.459, 14.857], [7.405, 1.866, 19.303], [1.259, 5.819, 16.991], [1.763, 5.586, 20.168], [10.307, 3.327, 14.56], [8.67, 8.462, 16.943], [5.278, 3.635, 13.63], [4.445, 1.105, 13.468], [7.318, 9.23, 14.536], [1.083, 8.911, 17.249], [1.846, 2.782, 15.45], [7.372, 0.786, 16.499], [3.204, 3.485, 11.048], [6.779, 4.609, 20.285], [7.966, 10.467, 20.24], [2.309, 1.269, 13.778], [1.294, 1.176, 17.626], [1.927, 1.659, 20.401], [5.547, 4.459, 15.521]]}, "structure_after_r2SCAN": {"cell_angstrom": [10.5, 10.5, 30.0], "elements": "Si Si Si O Si O Si O O O O Si Si Si Si O O Si O Si Si O O Si O Si O O Si O O Si O Si O Si Si O Si Si Si O O O O O O O O Si O O O O Si O O O O O O O O O O O O O O O O O O Hf Hf O O O O O O O O O Hf O O O O O O O O Hf O O O Hf O Hf O O Hf O Hf Hf Hf O O O Hf O O Hf Hf O O Hf O O Hf Hf O O O Hf Hf O O Hf Hf O Hf O O O O Hf Hf O O Hf O O Dy O Pa O Dy Pa O O O Pa O O O O O O O O O Pa Dy O O Dy", "tags": "101111000111011101011101101001101000010001110000010101001001000001010111211112112111222122212111221211221122222222112222112121111211212112121221111111111111111111111111", "positions_angstrom": [[2.388, 6.497, 16.89], [4.583, 10.281, 6.387], [5.782, 6.264, 11.348], [0.809, 0.211, 11.612], [5.465, 2.288, 13.1], [8.37, 4.016, 10.351], [7.96, 3.932, 8.772], [3.571, 0.845, 5.629], [2.392, 4.998, 7.891], [0.527, 4.133, 10.817], [5.982, 6.99, 9.906], [7.917, 5.794, 15.767], [2.43, 1.911, 6.146], [1.801, 9.849, 10.555], [4.713, 3.325, 10.613], [2.873, 0.474, 10.011], [4.439, 0.126, 7.99], [1.86, 4.282, 11.746], [9.932, 1.533, 7.645], [9.563, 3.714, 11.398], [9.643, 0.586, 11.442], [3.951, 1.892, 20.873], [4.771, 2.489, 9.167], [3.012, 7.034, 11.414], [9.55, 7.853, 10.983], [3.667, 1.329, 8.791], [3.206, 6.498, 9.903], [2.744, 3.464, 5.718], [8.448, 7.494, 6.944], [7.011, 6.514, 12.324], [2.475, 8.601, 11.423], [3.612, 7.319, 6.674], [3.485, 5.324, 16.771], [7.721, 10.218, 6.205], [0.664, 5.128, 6.025], [2.115, 6.365, 8.722], [6.062, 6.389, 8.412], [5.56, 2.261, 11.492], [2.249, 4.91, 6.266], [8.604, 1.15, 8.499], [9.87, 1.815, 6.041], [5.426, 4.741, 10.836], [0.808, 9.176, 9.481], [8.798, 10.213, 12.506], [9.361, 3.34, 5.704], [0.924, 1.578, 5.576], [7.606, 2.42, 8.314], [9.434, 7.773, 8.221], [8.337, 8.736, 5.903], [10.29, 7.857, 9.573], [4.711, 6.505, 7.552], [9.561, 2.151, 11.755], [7.852, 10.403, 7.818], [9.073, 0.55, 9.928], [9.651, 4.77, 6.447], [9.295, 4.494, 8.02], [0.705, 6.513, 9.448], [6.132, 10.405, 5.86], [3.072, 6.178, 5.618], [3.516, 3.635, 18.863], [4.128, 8.732, 6.088], [7.008, 7.414, 7.637], [8.808, 6.131, 6.113], [6.715, 4.896, 8.402], [2.352, 7.602, 7.683], [2.084, 5.871, 12.126], [8.712, 0.802, 5.462], [4.472, 6.944, 12.089], [2.51, 1.845, 7.773], [9.396, 4.357, 12.9], [9.051, 6.446, 14.764], [8.751, 5.92, 17.154], [7.881, 2.037, 24.4], [2.519, 7.427, 20.33], [-0.293, 9.26, 19.063], [2.441, 7.649, 15.751], [-0.232, 1.492, 14.155], [7.85, 3.787, 22.445], [9.118, 0.484, 18.688], [8.859, 3.625, 18.578], [0.196, 9.023, 24.473], [3.8, 9.028, 20.802], [1.35, 9.196, 20.132], [9.135, 5.232, 20.611], [4.005, 5.525, 22.929], [7.884, 9.029, 24.409], [7.848, 10.776, 22.453], [9.917, 7.424, 18.704], [5.125, 3.778, 22.633], [2.635, 2.029, 24.412], [7.854, 7.287, 22.444], [6.551, 9.535, 18.887], [-0.12, 7.281, 22.644], [-0.196, 2.136, 19.085], [1.519, 3.428, 13.09], [4.766, 9.168, 16.519], [2.636, 9.02, 24.4], [6.594, 7.278, 24.026], [8.987, 2.023, 20.816], [9.261, 5.533, 22.931], [2.74, 0.359, 15.594], [2.746, 7.397, 18.27], [6.589, 3.782, 24.026], [2.602, 7.258, 22.452], [6.385, 8.278, 17.24], [2.865, 0.356, 20.364], [9.261, 9.028, 22.942], [2.595, 10.782, 22.455], [2.596, 3.769, 22.446], [2.634, 5.516, 24.406], [9.261, 2.03, 22.938], [0.194, 2.031, 24.468], [0.191, 5.531, 24.464], [6.592, 10.78, 24.034], [2.257, 3.967, 20.336], [3.677, 5.624, 20.64], [-0.127, 3.78, 22.647], [1.346, 10.776, 24.043], [5.445, 9.026, 24.457], [-0.126, 10.778, 22.66], [7.762, 3.786, 20.4], [2.721, 9.336, 16.881], [5.44, 5.529, 24.455], [9.197, 2.462, 16.196], [7.881, 5.537, 24.396], [9.957, 7.722, 16.333], [4.95, 5.21, 18.89], [6.719, 1.581, 13.872], [7.575, 4.238, 15.438], [1.344, 7.272, 24.036], [-0.413, 5.455, 18.814], [6.517, 6.613, 15.801], [4.004, 2.03, 22.935], [0.909, 3.827, 18.712], [5.442, 2.035, 24.458], [6.018, 4.193, 17.5], [4.451, 2.462, 16.174], [4.012, 9.024, 22.933], [7.413, 2.771, 17.23], [5.12, 10.779, 22.649], [5.582, 6.979, 18.398], [1.345, 3.776, 24.034], [5.126, 7.275, 22.635], [3.214, 0.293, 18.339], [5.192, 0.435, 15.249], [8.941, 9.311, 20.692], [2.708, 2.285, 17.213], [9.802, 8.975, 14.686], [8.567, 7.866, 12.862], [8.503, 10.705, 14.814], [6.88, 2.146, 19.223], [0.826, 6.009, 16.936], [1.225, 5.812, 20.161], [10.168, 3.553, 14.716], [8.37, 8.731, 16.906], [5.112, 3.767, 13.601], [4.174, 1.29, 13.449], [6.99, 9.455, 14.557], [0.688, 9.164, 17.212], [1.563, 2.997, 15.502], [6.984, 0.998, 16.457], [3.13, 3.543, 11.024], [6.205, 4.85, 20.276], [7.445, 10.765, 20.151], [1.999, 1.349, 13.686], [0.93, 1.373, 17.647], [1.372, 1.913, 20.332], [5.174, 4.702, 15.469]]}, "notes_on_the_results": {"known_limit": "Where our DFT code holds a lanthanide's 4f shell in the core, it uses pslibrary's PAW files with an added f projector. That projector was set by agreement with VASP, so a repeat in VASP isn't wholly independent. "}, "run_times": ["melt and quench of 2 cells with the learned potential PET-MAD, 64 runs (168 atoms): 2,068 to 5,717 s each on 4 vCPUs (AMD EPYC, Intel Xeon).", "r²SCAN relaxation in our DFT code, 128 runs (168 atoms): 324 to 1,745 s each on 16 vCPUs (AMD EPYC, Intel Xeon).", "HSE06 single point in our DFT code, 4 runs (168 atoms): 558 to 1,203 s each on 16 vCPUs (AMD EPYC, Intel Xeon)."]}